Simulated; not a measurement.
{"formula": "Fr2LiYbCl6", "space_group": "Fm-3m", "property": "effective masses", "method": {"name": "r²SCAN+rVV10 without spin–orbit coupling or phonons, as the bare bands' conductivity masses, averaged over each edge's carriers at 300 K", "program": "The DFT code and BoltzTraP2 26.3.1", "known_error": "We have no test on magnets or on bands as narrow as its electrons', whose masses depend strongly on the functional, and whose real carriers often hop as small polarons."}, "notes": ["The distance to the next band is the least at one k-point, among the states within 0.1 eV of the edge.", "The masses are averaged over magnetic domains.", "A density-of-states mass is that of one band with both spins which would hold as many carriers.", "Spin–orbit coupling on its heavy atoms can change the masses markedly.", "Spin–orbit coupling splits a degenerate valence top, and in our tests on nine cubic crystals made the holes' density-of-states mass 1.8 times lighter.", "The moments are held in their order, which a real crystal may have lost at 300 K. Another order, even of nearly the same energy, can halve or double a heavy mass.", "The remaining notes are on the crystal's structure and ground state.", "Nearly all the compounds of Fr from which the hull is built are copies of like elements' compounds, so a missing competing phase is likelier than usual.", "r²SCAN binds trivalent Yb too weakly, by about 0.6 eV for each Yb atom beyond its usual error, and divalent YbCl₂ by 0.4, in our tests against measurement. It also puts Yb's filled 4f levels too high, which narrows the gap of a compound of divalent Yb or closes it.", "Beside the open 4f shell of trivalent Ce, Eu or Yb, the gap in r²SCAN+rVV10 usually opens at the 4f levels, and was 4 to 8 times too narrow in our tests on five oxides.", "r²SCAN+rVV10 can choose the wrong magnetic order, or give one to a crystal that really has none."], "caution": "Some of these results are doubtful; see the notes after them.", "values": {"electron_mass_mₑ": 11, "electron_density_of_states_mass_mₑ": 5.9, "effective_density_of_conduction_states_at_300_K_per_cm3": 3.6e+20, "conduction_bottom_at": "L", "distance_to_the_next_conduction_band_of_its_spin_eV": "over 5", "distance_to_the_conduction_bottom_of_the_other_spin_eV": "over 5", "hole_mass_mₑ": 2.4, "hole_density_of_states_mass_mₑ": 4.1, "effective_density_of_valence_states_at_300_K_per_cm3": 2.1e+20, "valence_top_at": "Γ", "distance_to_the_next_valence_band_of_its_spin_eV": 0.0, "distance_to_the_valence_top_of_the_other_spin_eV": 0.08}, "structure": {"cell": {"a": 10.408}, "sites": [["Fr", "8c", 0.25, 0.25, 0.25], ["Li", "4a", 0, 0, 0], ["Yb", "4b", 0.5, 0.5, 0.5], ["Cl", "24e", 0.2505, 0, 0]], "relaxed_in": "r²SCAN+rVV10", "starting_structure": "a guess, made by putting other elements into another crystal's structure, with its cell estimated from like compounds, by learned potentials and a fit to DFT's volumes"}, "ground_state": {"method": "r²SCAN+rVV10", "program": "dft", "energy_above_hull_meV_per_atom": 0, "magnetic_order": "ferromagnetic", "kind_of_order_is_decided_in_this_method": false}, "notes_on_the_results": {"notes": ["Electrons, whose edge lies at L: 11.5 mₑ in all directions. Their density-of-states mass, that of one band with both spins which would hold as many carriers as all their valleys do, is 5.91 mₑ. At the edge's own wavevector, the next band of its spin lies 5.67 eV higher. Among the states within 0.1 eV of the edge, that vertical distance falls to about 5.36 eV. The other spin's edge lies about 5.30 eV higher.", "Two bands of one spin meet at the valence top, to within 5 meV.", "The gap of these bands, 0.54 eV, is well under HSE06's, 3.47, so their edges may be other states than the real ones, or have other shapes.", "The remaining notes are on the crystal's structure and ground state.", "The magnetic order is undecided, since the states that were compared may fill their orbitals differently.", "A distortion to a lower symmetry strains the crystal by up to 0.5%, which is averaged out in the structure that is given."]}, "run_times": {"this_property": ["r²SCAN+rVV10 single point with band energies, 6 runs (10 atoms, 5×5×5 k-mesh, spin-polarised): from 25 s (bands at 32 k-points) to 1.8 min (bands at 320 k-points) on 16 vCPUs, summing to 5.6 min.", "BoltzTraP2, band interpolation and Boltzmann transport (10 atoms, 13 bands, 494 irreducible k-points): 18 s on 4 vCPUs (AMD EPYC).", "Together these used 91 vCPU-minutes."]}}